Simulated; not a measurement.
{"reaction": "LaCl3(NH3) → LaCl3 + NH3", "what": "Loss of NH3 from amminetrichlorolanthanum as a neutral molecule, in the gas", "ligands": {"NH3": "ammine"}, "about": "Each species is calculated as one uncharged molecule in vacuum, in its lowest form found, whatever its form in a real solid, liquid or vapour. Molecules are chosen to fill series, and some have never been made.", "series": ["Loss of NH3 from MCl3(NH3) as a neutral molecule, in the gas", "Loss of L from LaCl3L as a neutral molecule, in the gas"], "method": {"program": "The DFT code, in Gaussian basis sets, with all electrons and scalar relativity (X2C).", "structures": "Shapes, conformers and spins were searched with the learned potential OrbMol-v2. The lowest few of each spin were then relaxed in PBE0-D3(BJ), which also gave the harmonic vibrations. That used x2c-TZVPPall on C and H, and the energies' basis on other atoms.", "energies": "Single points on those structures, each with a search for lower electronic states, in x2c-TZVPPall (quadruple zeta from K on) with added diffuse functions, and with no counterpoise correction. Open shells are unrestricted, and so is a singlet where that lowers it. Each species has the spin that is lowest in ωB97M-V, which is the main method. ωB97M(2) is a double hybrid.", "CCSD(T)": "On restricted Hartree–Fock orbitals, in x2c-TZVPPall, plus MP2's change on going to x2c-QZVPPall with added diffuse functions. Hf to Hg instead have cc-pwCVTZ-PP and cc-pwCVQZ-PP, with core potentials. The valence is correlated, with any shells just under it, and the rest is frozen. It isn't extrapolated to a complete basis.", "thermal_terms": "An ideal gas at 1 bar, of rigid rotors with PBE0-D3(BJ)'s unscaled harmonic vibrations. The entropy of modes under about 100 cm⁻¹ is damped by Grimme's formula. Only one conformer counts, so entropies and free energies of floppy molecules are rough. All the methods share these terms, and the spin–orbit shift.", "charges_and_bond_orders": "Intrinsic charges and spin populations come from the DFT code's own form of intrinsic atomic orbitals, and bond orders are Wiberg–Mayer indices in similar orbitals.", "spin_orbit_coupling": "Its shift is that of self-consistent two-component PBE0, in a triple-zeta basis with spin–orbit core potentials on heavy atoms. A light degenerate radical has its first-order lowering instead, and a free F, Cl or Br atom has its hydride's shift plus that lowering (an atom's from the DFT code's built-in PBE atom)."}, "check_against_measurements": "This reaction counts as unchecked, as the check had too few cases like it. On 25 measured binding enthalpies of neutral ligands (mostly CO on transition metals, and amines and ethers on group 13), ωB97M-V is off by a mean of 13 kJ/mol (12%), and misses the marks that were set beforehand.", "check_of_the_search": "Of 139 random reactions that were searched again, with 2.5 times the effort and other random starts, 0 of 263 species and 2 of 32 saddles came out over 4 kJ/mol lower. The largest fall in a barrier was 41 kJ/mol (13%). The reaction enthalpies moved by a mean of 0.1 kJ/mol (0.04%). That leaves out 1 whose repeat hadn't ended.", "products_less_reactants": {"enthalpy_at_298_K_kJ_per_mol": {"ωB97M-V": 117.1, "PBE0-D3(BJ)": 115.8, "r²SCAN-D4": 113.0, "ωB97M(2)": 119.4, "CCSD(T)": 119.4}, "agreement": "The 5 values agree on its sign. They span 6 kJ/mol, or 5% of ωB97M-V's.", "its_parts_kJ_per_mol": {"ωB97M-V electronic energy": 124.8, "spin–orbit shift": 0.0, "PBE0-D3(BJ) zero-point energy": -8.9, "heating to 298 K": 1.2}, "PBE0-D3(BJ)_entropy_at_298_K_J_per_mol_K": 136, "ωB97M-V_Gibbs_energy_at_1_bar_kJ_per_mol": {"298 K": 77, "500 K": 47, "700 K": 18}, "D3(BJ)_dispersion's_part_of_PBE0's_value_kJ_per_mol": 8.5}, "the_broken_bond_in_PBE0-D3(BJ)": {"ligand": "NH3", "distances_Å": {"La–N": 2.603}, "bond_order": 0.41, "relaxed_force_constant_N_per_m": 71, "ligand's_intrinsic_charge_e": 0.21, "ligand's_Bader_charge_e": 0.09, "electronic_energy_to_part_the_unrelaxed_fragments_kJ_per_mol": 126, "their_relaxation_afterwards_kJ_per_mol": {"the rest": -2, "the ligand": 0}}, "ceilings_on_the_rate": {"method": "A rough ceiling, as no path was searched: the equilibrium constant, times the rate at which the two products would rejoin if every collision of hard spheres 5 Å across did so, and at most kT/h. A barrier to rejoining, a change of spin or the need to line up makes the real rate lower, perhaps by powers of ten. It's the forward rate alone, in the high-pressure limit, so a small molecule at a reactor's pressure can be far slower, and a surface far faster. The rates aren't checked against measurements, and an error of 10 kJ/mol changes one 8-fold at 300 °C. The methods share their entropies, whose error can be tenfold too, and isn't in the spread.", "200 °C": {"log10_of_the_rate_per_s": {"ωB97M-V": 4.3, "PBE0-D3(BJ)": 4.5, "r²SCAN-D4": 4.8, "ωB97M(2)": 4.1, "CCSD(T)": 4.1}, "spread_across_methods_in_powers_of_ten": 0.7, "in_ωB97M-V": {"set_by": "the products' parting", "ΔH_kJ_per_mol": 115, "log10_of_the_prefactor_of_exp(−ΔH/RT)_per_s": 17.0}}, "300 °C": {"log10_of_the_rate_per_s": {"ωB97M-V": 6.6, "PBE0-D3(BJ)": 6.7, "r²SCAN-D4": 7.0, "ωB97M(2)": 6.4, "CCSD(T)": 6.4}, "spread_across_methods_in_powers_of_ten": 0.6, "in_ωB97M-V": {"set_by": "the products' parting", "ΔH_kJ_per_mol": 114, "log10_of_the_prefactor_of_exp(−ΔH/RT)_per_s": 17.0}}, "400 °C": {"log10_of_the_rate_per_s": {"ωB97M-V": 8.2, "PBE0-D3(BJ)": 8.3, "r²SCAN-D4": 8.5, "ωB97M(2)": 8.0, "CCSD(T)": 8.0}, "spread_across_methods_in_powers_of_ten": 0.5, "in_ωB97M-V": {"set_by": "the products' parting", "ΔH_kJ_per_mol": 112, "log10_of_the_prefactor_of_exp(−ΔH/RT)_per_s": 16.9}}}, "species": [{"species": "LaCl3(NH3)", "name": "amminetrichlorolanthanum", "formula": "H3Cl3LaN", "spin": "singlet", "starts_relaxed": {"by the learned potential": 32, "by DFT, until clearly higher": 3}, "in_PBE0-D3(BJ)": {"bonds_to_the_centre": [{"ligand": "Cl", "count": 3, "distances_Å": {"La–Cl": 2.606}, "bond_order": 0.93, "relaxed_force_constant_N_per_m": 143, "ligand's_intrinsic_charge_e": -0.45}, {"ligand": "NH3", "count": 1, "distances_Å": {"La–N": 2.603}, "bond_order": 0.41, "relaxed_force_constant_N_per_m": 71, "ligand's_intrinsic_charge_e": 0.21}], "angles_degrees": {"Cl–La–Cl": [120], "Cl–La–N": [88, 89]}, "centre's_charge_e": {"intrinsic": 1.14, "Bader": 2.1}, "dipole_moment_D": 2.98, "highest_filled_level_eV": -8.47, "orbital_gap_eV": 7.06, "zero_point_energy_kJ_per_mol": 106.1, "entropy_at_298_K_J_per_mol_K": 414, "strongest_harmonic_infrared_bands_[cm⁻¹,km/mol]": [[306, 246], [490, 93], [1182, 203], [1654, 36], [3612, 72]], "atoms_Å": "La 0.000 0.000 0.000; Cl 2.328 0.917 0.727; Cl -1.166 0.945 -2.131; Cl -1.253 -1.713 1.513; N -1.106 1.917 1.370; H -0.408 2.501 1.818; H -1.708 1.544 2.096; H -1.671 2.513 0.775"}}, {"species": "LaCl3", "name": "lanthanum trichloride", "formula": "Cl3La", "spin": "singlet", "starts_relaxed": {"by the learned potential": 16, "by DFT, until clearly higher": 3}, "in_PBE0-D3(BJ)": {"bonds_to_the_centre": [{"ligand": "Cl", "count": 3, "distances_Å": {"La–Cl": 2.573}, "bond_order": 1.01, "relaxed_force_constant_N_per_m": 160, "ligand's_intrinsic_charge_e": -0.4}], "angles_degrees": {"Cl–La–Cl": [119]}, "centre's_charge_e": {"intrinsic": 1.2, "Bader": 2.11}, "dipole_moment_D": 1.69, "highest_filled_level_eV": -8.9, "orbital_gap_eV": 6.33, "zero_point_energy_kJ_per_mol": 6.7, "entropy_at_298_K_J_per_mol_K": 358, "strongest_harmonic_infrared_bands_[cm⁻¹,km/mol]": [[311, 1], [326, 297]], "atoms_Å": "La 0.000 0.000 0.000; Cl 1.425 -1.490 -1.539; Cl 0.240 2.557 -0.159; Cl -1.061 -1.029 2.106"}}, {"species": "NH3", "name": "ammonia", "formula": "H3N", "smiles": "N", "spin": "singlet"}], "run_times": ["search over shapes, conformers and spins, with the learned potential OrbMol-v2, 3 runs (4 to 8 atoms): 11 to 48 s each on 4 vCPUs (AMD EPYC).", "PBE0-D3(BJ) relaxations and vibrations, in the DFT code, 3 runs (4 to 8 atoms): 7 to 606 s each on 4 vCPUs (AMD EPYC).", "single points in four functionals, with PBE0's charges and bond orders, in the DFT code, 3 runs (4 to 8 atoms): 15 to 171 s each on 4 vCPUs (AMD EPYC, Intel Xeon).", "PBE0 single points without and with spin–orbit coupling, in the DFT code, 3 runs (4 to 8 atoms): 3 to 13 s each on 4 vCPUs (AMD EPYC).", "CCSD(T) in a triple-zeta basis, and MP2 in a quadruple-zeta one, in the DFT code (8 atoms): 62 s on 16 vCPUs (AMD EPYC).", "CCSD(T) in a triple-zeta basis, and MP2 in a quadruple-zeta one, in the DFT code (4 atoms): 38 s on 8 vCPUs (AMD EPYC).", "CCSD(T) in a triple-zeta basis, and MP2 in a quadruple-zeta one, in the DFT code (4 atoms): 3 s on 4 vCPUs (AMD EPYC).", "PBE0-D3(BJ) single points of the two unrelaxed fragments, in the DFT code (4 atoms): 16 s on 4 vCPUs (AMD EPYC)."]}